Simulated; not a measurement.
{"formula": "SrS3", "space_group": "Aea2", "property": "point defect", "of": {"defect": "F on S's site", "site": ["S", "8b", 0.1394, 0.1673, 0.6405]}, "method": {"name": "r²SCAN+rVV10 supercell at one k-point, searched from several starting structures in PBEsol, corrected for its size, and set against HSE06's band edges", "program": "VASP 6.6.1, with our DFT code for the band edges and the permittivity, and pydefect 0.10.1 for the correction", "known_error": "Twenty donors' levels were 0.15 eV from measured ones on average, but the seven deeper than 0.1 eV were 0.4 off and the worst 1.4, and localised holes were up to 0.8 eV too deep; formation energies were 0.5 eV off for Schottky and Frenkel pairs, nearly all in halides, and a like calculation of neutral oxygen vacancies was 0.8 eV off."}, "notes": ["Only the nearest neighbours are listed, so longer bonds may be left out.", "The remaining notes are on the crystal's structure and ground state.", "A real form can lie above another if it is made at high pressure or temperature. DFT can also misrank two forms, as r²SCAN puts rutile above anatase, and hcp Co above bcc.", "The gap in r²SCAN+rVV10 is typically 20 to 30% too narrow, by our tests."], "caution": "Some of these results are doubtful; see the notes after them.", "structure": {"cell": {"a": 6.825, "b": 8.121, "c": 7.088}, "sites": [["Sr", "4a", 0, 0, 0], ["S", "4a", 0, 0, 0.4635], ["S", "8b", 0.1394, 0.1673, 0.6405]], "relaxed_in": "r²SCAN+rVV10", "starting_structure": "a calculated one from the Materials Project"}, "values": {"host_band_gap_eV": 2.02, "stable_charges": [0, -1], "further_charges_may_be_stable": true, "transition_levels": [{"charges": "0/-1", "above_valence_band_eV": 0.21, "below_conduction_band_eV": 1.81}], "formation_energy_with_fermi_level_at_valence_band_top_eV": {"0": 1.06, "-1": 1.27}, "formation_energy_with_fermi_level_in_mid_gap_eV": 0.26, "growth_for_these_energies": {"favours_the_defect": "most", "chemical_potentials_from_elements_at_0_K_eV": {"F": -3.94, "S": 0.0}, "in_equilibrium_with": ["the phases into which the crystal would decompose, in its place", "elemental S", "solid SrS from the Materials Project", "solid SrF₂ from the Materials Project"]}, "unpaired_electrons": {"0": 1, "-1": 0}}, "ground_state": {"method": "r²SCAN+rVV10", "program": "our DFT code", "energy_above_hull_meV_per_atom": 22, "magnetic_order": "none"}, "notes_on_the_results": {"notes": ["Charges from +1 to −1 were calculated, in a supercell of 48 atoms whose images lie 10.6 Å apart. There, at one mean-value k-point, away from Γ, VASP relaxed ten defect structures with PBEsol, and then, with r²SCAN+rVV10, the best at each charge that the defect held. A relaxation stops, often at its first step in the second functional, once it is predicted to gain under 4 meV more in the first or 8 meV in the second, and that gain is counted. One that runs out of steps may have up to 50 meV left. The size correction (after Kumagai and Oba) uses a static permittivity of 8.0 to 15.8 by axis. Of two sites it is on the one that is lowest at a charge of +1, by 1.21 eV in PBEsol. Its other charges were started only there, and on another site its levels may differ.", "Aligned by the mean electrostatic potential, HSE06's valence-band top lies 0.41 eV below r²SCAN+rVV10's, and its conduction-band bottom 0.34 eV above r²SCAN+rVV10's, whose gap is 1.27 eV with the supercell's settings. Unless it is said below, a deep level stays put while those edges move, so its depth changes by that edge's shift.", "At the level (0/−1) the hole is localised on a bonded pair of S that were 2.06 Å apart, though it is at the point of spreading. Its energy is taken from the orbital that it empties, in the distorted cell with that orbital filled, since r²SCAN would spread it out, and moves with the valence-band top from r²SCAN to HSE06. In our tests holes that spread this far over their neighbours came out 0.2 to 0.3 eV too deep in a cell of the usual size. So this acceptor may really be shallow. It isn't known whether the defect can turn positive, since no starting structure put a second hole into the first one's distortion.", "At a charge of −1, it has 3 Sr at 2.46 to 2.55 Å and 1 S at 2.99 Å, where S had 1 S at 2.08 Å, and lies 0.8 Å off the site, and one Sr atom has moved 0.9 Å towards the defect's site. At a charge of 0 the defect has the localised hole. It is shared by two S that were already bonded, and hold 35% and 22% of its orbital. Their bond shortens from 2.06 to 1.99 Å. The first S's 3 bonds to Sr, of 3.16 to 3.74 Å, lengthen by between 0.02 and 0.32 Å.", "These energies put the crystal 22 meV per atom above its competing phases of other formulas, which is within the functional's error, so it is taken as level with them, which narrows the chemical potentials' range or fixes them.", "The following capture's numbers are only for information, and aren't settled, since the carrier is loosely trapped, and in GaN such a one's emission came out 0.8 eV too low. At a charge of 0 the defect can capture an electron from the conduction-band bottom, which frees 1.81 eV. The atoms then move, by 3.4 amu^½ Å in mass-weighted distance, and give 0.51 eV to phonons, so the emission peaks at 1.30 eV. Of that relaxation, 0.19 eV is the correction for the cell's size, mostly for the ions' polarisation beyond it. The motion and its forces are only those within the cell. By the forces that set off that motion, the phonons' mean energy is 37 meV, and so the Huang–Rhys factor is 14. That makes the band 0.32 eV wide at half its height in the cold, and 0.41 eV at 300 K. The two states' parabolas cross 0.84 eV up, which is the classical barrier to capture without light. Any error in HSE06's gap passes into these energies.", "F₂ is taken as no richer than at 1000 K and 1 bar, and all else is at 0 K. With the Fermi level less than 0.75 eV below the conduction-band bottom its energy is below zero, so it would form until it had pushed the Fermi level back. The supercell's shape and volume were held, and the strain around this F reaches its images, so the formation energies may be too high or too low.", "The remaining notes are on the crystal's structure and ground state.", "Another structure of this formula, one built by analogy with a form of BaS₃, in space group P-42_1m, lies 10 meV per atom below the crystal."]}, "run_times": {"this_property": ["Our DFT code, r²SCAN single point, 2 runs (8 atoms): 5 s (60 k-points) and 8 s (192 k-points) on 4 vCPUs.", "Our DFT code, r²SCAN single point with band energies (8 atoms, 60 k-points, bands at 79 k-points): 7 s on 16 vCPUs (Intel Xeon).", "Our DFT code, r²SCAN single point with band energies (8 atoms, 60 k-points, bands at 15 k-points): 7 s on 4 vCPUs (AMD EPYC 9R45).", "Our DFT code, HSE06 single point with band energies (8 atoms, 108 k-points, bands at 2 k-points): 58 s on 16 vCPUs (AMD EPYC).", "Our DFT code, r²SCAN single point with band energies (8 atoms, 108 k-points, bands at 4 k-points): 9 s on 4 vCPUs (AMD EPYC).", "Our DFT code, r²SCAN DFPT Γ-point phonons, permittivity and Born charges with their ground state (8 atoms, 128 k-points, further k-points of its own for the field's response): 31 s on 16 vCPUs (AMD EPYC).", "Our DFT code, r²SCAN DFPT Γ-point phonons with their ground state (8 atoms, 500 k-points): 40 s on 16 vCPUs (AMD EPYC).", "pydefect, finite-size charge corrections, 18 runs: 2 to 3 s each on 4 vCPUs, summing to 50 s.", "Its runs, timed or not, include those on the perfect crystal, and any on an element, but not those behind its hull of competing phases."]}}